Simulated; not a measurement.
{"formula": "Ba2Cu2SeSF2", "space_group": "P4mm", "property": "phonon spectrum", "method": {"name": "harmonic phonons by finite displacements in r²SCAN", "program": "The DFT code for the forces and phonopy 4.13 for the interpolation, with our own scripts for the force constants and sums", "known_error": "In our tests of r²SCAN on insulators without moments, the highest optical frequency at Γ, without any longitudinal shift, was typically 1.3% from the measured one (91 crystals) and the entropy at 298 K 1.2% (62), with nine in ten within about 6 and 4%, but one soft polar mode was 30% too low."}, "notes": ["The force constants are from frozen waves at 7 distinct wavevectors, on a superlattice that is at least 11 Å across.", "The LO–TO splitting is from Born charges and ε∞ found by perturbation theory with r²SCAN.", "The optical frequencies at Γ are without the shift of the longitudinal modes.", "The sums over the modes are given whether or not the crystal survives to each temperature, and leave out anharmonicity and thermal expansion.", "An instability between the calculated wavevectors could be missed, as could a weak one to a uniform strain.", "The Debye temperature is that of a Debye spectrum with the same mean frequency, and can lie far from the usual one, which rests on the sound waves.", "The dispersion's lines are in the reciprocal axes of the conventional cell, and run from Γ up to the wave that doubles the primitive cell. A point with * is interpolated, which is least sure for the lowest branches, and can make a real mode imaginary. At ζ = 0 the longitudinal modes have their shift for that direction.", "The remaining notes are on the crystal's structure and ground state.", "r²SCAN puts Cu's and Ag's filled d levels too high, so such a compound's gap is typically 0.6 to 1.1 eV too narrow, and can close."], "values": {"has_imaginary_modes": false, "highest_frequency_cm-1": 365, "optical_frequencies_at_gamma_cm-1": [32, 32, 69, 69, 84, 84, 96, 97, 124, 124, 130, 147, 195, 195, 207, 207, 211, 222, 273, 273, 289], "highest_longitudinal_frequency_at_gamma_cm-1": 365, "frequencies_at_zone_boundary_cm-1": {"Z": [25, 25, 42, 42, 53, 53, 65, 68, 87, 87, 97, 125, 125, 143, 164, 195, 195, 207, 207, 211, 233, 273, 273, 365], "X": [41, 50, 53, 55, 73, 77, 79, 84, 94, 95, 134, 137, 141, 146, 158, 185, 216, 225, 231, 241, 242, 243, 269, 278], "R": [41, 51, 64, 65, 70, 72, 72, 77, 87, 95, 137, 141, 143, 145, 154, 185, 216, 225, 232, 241, 243, 245, 269, 276], "M": [48, 60, 70, 81, 81, 86, 90, 95, 95, 95, 135, 135, 158, 158, 161, 186, 189, 220, 221, 221, 236, 236, 305, 306], "A": [50, 62, 70, 79, 79, 86, 89, 93, 97, 97, 134, 134, 159, 159, 161, 186, 189, 219, 221, 221, 236, 236, 305, 305]}, "dispersion_cm-1": {"(ζ, 0, 0)": {"ζ = 0": [0, 0, 0, 32, 32, 69, 69, 85, 85, 96, 97, 124, 130, 147, 148, 195, 199, 207, 211, 222, 260, 273, 273, 289], "ζ = 1/8*": [19, 24, 35, 41, 44, 68, 69, 84, 84, 96, 103, 126, 130, 143, 152, 195, 204, 210, 212, 222, 262, 269, 271, 286], "ζ = 1/4*": [33, 42, 49, 56, 62, 70, 78, 80, 81, 94, 121, 131, 134, 137, 157, 193, 212, 215, 217, 227, 256, 264, 266, 282], "ζ = 3/8*": [40, 47, 56, 57, 72, 72, 78, 79, 90, 100, 130, 135, 136, 142, 158, 188, 216, 219, 229, 233, 245, 255, 268, 280], "ζ = 1/2": [41, 50, 53, 55, 73, 77, 79, 84, 94, 95, 134, 137, 141, 146, 158, 185, 216, 225, 231, 241, 242, 243, 269, 278]}, "(ζ, ζ, 0)": {"ζ = 0": [0, 0, 0, 32, 32, 69, 69, 85, 85, 96, 97, 124, 130, 147, 148, 195, 199, 207, 211, 222, 260, 273, 273, 289], "ζ = 1/8*": [32, 35, 46, 46, 50, 66, 73, 79, 92, 96, 102, 130, 132, 141, 154, 201, 206, 206, 213, 222, 263, 264, 270, 287], "ζ = 1/4*": [46, 52, 58, 63, 65, 79, 81, 90, 93, 106, 113, 133, 136, 145, 160, 198, 215, 217, 222, 224, 237, 249, 282, 294], "ζ = 3/8*": [42, 55, 67, 80, 80, 83, 83, 92, 97, 101, 129, 136, 147, 155, 163, 191, 204, 218, 220, 228, 233, 236, 298, 302], "ζ = 1/2": [48, 60, 70, 81, 81, 86, 90, 95, 95, 95, 135, 135, 158, 158, 161, 186, 189, 220, 221, 221, 236, 236, 305, 306]}, "(0, 0, ζ)": {"ζ = 0": [0, 0, 0, 32, 32, 69, 69, 85, 85, 97, 105, 124, 124, 140, 160, 195, 195, 207, 207, 211, 234, 273, 273, 365], "ζ = 1/8*": [11, 11, 17, 32, 32, 67, 67, 85, 85, 97, 102, 124, 124, 140, 161, 195, 195, 207, 207, 211, 234, 273, 273, 365], "ζ = 1/4*": [20, 20, 34, 34, 35, 63, 63, 86, 86, 93, 97, 125, 125, 142, 162, 195, 195, 207, 207, 211, 233, 273, 273, 365], "ζ = 3/8*": [24, 24, 38, 38, 51, 57, 57, 81, 87, 87, 97, 125, 125, 142, 164, 195, 195, 207, 207, 211, 233, 273, 273, 365], "ζ = 1/2": [25, 25, 42, 42, 53, 53, 65, 68, 87, 87, 97, 125, 125, 143, 164, 195, 195, 207, 207, 211, 233, 273, 273, 365]}}, "density_of_states": {"bin_width_cm-1": 20, "percent_of_modes": [0, 2, 11, 13, 15, 2, 10, 8, 1, 3, 11, 9, 4, 4, 4, 1, 0, 0, 0]}, "mean_frequency_cm-1": 148, "mean_frequency_by_element_cm-1": {"Ba": 103, "Cu": 80, "Se": 134, "S": 205, "F": 237}, "debye_temperature_of_the_mean_frequency_K": 283, "widest_gap_cm-1": 21, "branch_groups": [{"branches": 15, "range_cm-1": [0, 164], "kinetic_energy_percent": {"Cu": 39, "Ba": 38, "Se": 18}}, {"branches": 9, "range_cm-1": [185, 365], "kinetic_energy_percent": {"F": 63, "S": 29}}], "zero_point_energy_meV_per_atom": 27.4, "vibrational_free_energy_meV_per_atom": {"50 K": 26, "100 K": 21, "200 K": -2, "298 K": -37, "600 K": -185, "1000 K": -442}, "vibrational_entropy_J_per_K_mol_atoms": {"50 K": 5.8, "100 K": 15.0, "200 K": 28.9, "298 K": 38.1, "600 K": 55.1, "1000 K": 67.7}, "isochoric_heat_capacity_J_per_K_mol_atoms": {"50 K": 9.5, "100 K": 17.1, "200 K": 22.3, "298 K": 23.7, "600 K": 24.6, "1000 K": 24.8}, "isochoric_specific_heat_at_298_K_J_per_g_K": 0.344, "mean_on_site_force_constant_N_per_m": {"Ba": 102, "Cu": 29, "Se": 94, "S": 84, "F": 66}, "rms_displacement_along_one_axis_at_298_K_Å": {"Ba": 0.095, "Cu": 0.17, "Se": 0.105, "S": 0.112, "F": 0.109}, "rms_displacement_along_one_axis_at_0_K_Å": {"Ba": 0.038, "Cu": 0.063, "Se": 0.044, "S": 0.055, "F": 0.064}, "rms_displacement_by_axis_at_298_K_Å": {"Ba": {"c": 0.1, "perpendicular to c": 0.092}, "Cu": {"c": 0.131, "perpendicular to c": 0.186}, "Se": {"c": 0.117, "perpendicular to c": 0.099}, "S": {"c": 0.114, "perpendicular to c": 0.11}, "F": {"c": 0.115, "perpendicular to c": 0.106}}}, "structure": {"cell": {"a": 4.154, "c": 9.145}, "sites": [["Ba", "1a", 0, 0, 0], ["Ba", "1b", 0.5, 0.5, 0.3496], ["Cu", "2c", 0.5, 0, 0.6883], ["Se", "1a", 0, 0, 0.5295], ["S", "1b", 0.5, 0.5, 0.8239], ["F", "2c", 0.5, 0, 0.1744]], "relaxed_in": "r²SCAN", "starting_structure": "a calculated one from the Open Quantum Materials Database"}, "ground_state": {"method": "r²SCAN", "program": "dft", "energy_above_hull_meV_per_atom": 3, "magnetic_order": "none"}, "notes_on_the_results": {"notes": ["The zone's boundary is listed only where a wave doubles the cell. The softest mode there has 60% of its kinetic energy on Cu, 20% on Ba and 10% on Se, and moves the atoms mostly perpendicular to c. Cu moves furthest."]}, "run_times": {"this_property": ["r²SCAN single point, 13 runs (8 atoms, 144 k-points): 14 to 24 s each on 4 vCPUs (AMD EPYC), summing to 4.5 min.", "r²SCAN single point, 44 runs: from 12 s (16 atoms, 72 k-points) to 44 s (32 atoms, 36 k-points) on 16 vCPUs, summing to 14 min.", "r²SCAN DFPT permittivity and Born charges with their ground state (8 atoms, 100 k-points, further k-points of its own for the field's response): 50 s on 4 vCPUs (AMD EPYC).", "phonopy, phonon spectrum and thermal properties from given force constants (8 atoms): 2 s on 4 vCPUs (AMD EPYC).", "phonopy, phonon density of states from given force constants (8 atoms): 2 s on 4 vCPUs (AMD EPYC).", "phonopy, phonon dispersion from given force constants (8 atoms): 2 s on 4 vCPUs (AMD EPYC).", "Together these used 4.2 vCPU-hours."]}}